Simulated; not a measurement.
{"formula": "La2Cu4InGe3", "space_group": "P-4m2", "property": "optical response and colour of a metal", "method": {"name": "r²SCAN", "program": "dft", "known_error": "In our tests on 21 metals, its reflectance near 633 nm missed the measured one by 4 percentage points in the median, but by 19 to 28 in copper, TiN and AuAl₂, and in an earlier test by 38 in VN."}, "notes": ["The spectrum is that of independent particles, without local fields or spin–orbit coupling. The free electrons' damping isn't calculated, but taken as 0.1 eV. The transitions between bands are smeared by 0.1 eV, and their lifetimes, which would smooth peaks and dips, are left out.", "A reflectance is a flat surface's at normal incidence, and the colour is that of its mirror reflection in daylight. They and ε are means over polarisations. The film is free-standing and has that mean ε, and the sunlight is AM1.5G. The sphere is far smaller than the wavelength, and a value for a range is a mean over photon energy.", "r²SCAN puts the filled d bands of Cu too high, so any transitions from them begin too low, in a true metal by some tenths of an eV. r²SCAN misplaces the f levels of La, so the transitions from or to them are unreliable.", "The lowest plasmon is taken as the first energy at which ε₁ rises through zero with an ε₂ under 2, or under 5 if that zero is sharp. The strongest peak of energy loss can lie far higher. Over 8 eV ε₁ often grazes zero, so the plasmon can be many eV wide, and another zero could have counted. Its energy hasn't been tested against measurement."], "values": {"unscreened_plasma_energy_of_free_electrons_eV": 4.6, "least_unscreened_plasma_energy_over_polarisations_eV": 3.56, "polarisation_of_plasmon_and_onset": "across c", "lowest_plasmon_eV": 13.82, "interband_onset_eV": null, "reflectance_percent": {"450 nm": 47, "550 nm": 50, "633 nm": 50, "650 nm": 49}, "permittivity_at_633_nm": {"ε1": 2.7, "ε2": 19}, "interband_ε2": {"0.5 eV": 60, "0.75 eV": 32, "1 eV": 19, "1.25 eV": 14, "1.5 eV": 15, "2 eV": 18, "3 eV": 14, "5 eV": 8.0}, "colour_CIELAB": {"L*": 76, "a*": -1, "b*": 3, "C*": 3}, "sunlight_absorbed_by_an_opaque_piece_percent": 44, "daylight_through_a_10_nm_film_percent": 26, "width_of_hyperbolic_range_eV": 0.0, "absorption_of_a_small_sphere_in_water_um2_per_um3": {"400 to 700 nm": 16, "700 to 1350 nm": 7.7}, "mean_interband_ε2_from_800_to_2500_nm": 25}, "structure": {"cell": {"a": 4.258, "c": 10.384}, "sites": [["La", "2g", 0, 0.5, 0.2343], ["Cu", "1a", 0, 0, 0], ["Cu", "1b", 0.5, 0.5, 0], ["Cu", "2g", 0, 0.5, 0.6432], ["In", "1c", 0.5, 0.5, 0.5], ["Ge", "1d", 0, 0, 0.5], ["Ge", "2g", 0, 0.5, 0.8757]], "relaxed_in": "r²SCAN", "starting_structure": "a calculated one from the Alexandria database"}, "ground_state": {"method": "r²SCAN", "program": "dft", "energy_above_hull_meV_per_atom": 19, "magnetic_order": "none"}, "notes_on_the_results": {"notes": ["The free electrons' plasma energy is 4.60 eV (5.0 across c and 3.6 along c). The plasmon is given for light polarised across c, where the crystal conducts best. That polarisation's ε₁ first rises through zero at 1.45 eV, but with an ε₂ of 16 that is too damped to count as a plasmon. The lowest zero that is sharp, or has little loss, is the plasmon at 13.82 eV.", "Up to 8 eV, the mean ε₂ of the transitions between bands has a local peak of 18 at 2.0 eV. For light polarised across c, the ε₂ of the transitions between bands is already over 1 at 0.3 eV, the lowest energy that is looked at, so no onset is given. A clear window, in which it stays under 1 just above the plasmon, is looked for only where the plasmon lies under 5 eV.", "At 633 nm, depending on the polarisation, it reflects 52% across c and 45% along c, a contrast of 8 points by the unrounded values.", "The absorption of a small sphere of it in water has no strong, clear peak between 0.5 and 5 eV, but rises to 64 μm² per μm³ by 5 eV. The sphere's plasmon needs ε₁ near −3.5 and a small ε₂.", "From 2.06 eV to 2.84 eV, ε₁ is negative for one polarisation and positive for another, and that is the widest of several such stretches. But to count as hyperbolic it has to be larger in size than ε₂ in both, and no such range is 0.05 eV wide. Within that stretch it comes nearest at 2.52 eV, where ε is −1.7 + 15i across c and 2.0 + 14i along c."]}, "run_times": {"this_property": ["r²SCAN single point with independent-particle optics (10 atoms, 294 k-points, 147-point k-mesh for the optics, 157 bands, k·p interpolation between the k-points): 3.4 min on 4 vCPUs (Intel Xeon)."]}}